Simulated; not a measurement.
{"formula": "AuZn2Ga", "space_group": "P2_1/m", "property": "relaxed structure and formation energy", "method": {"name": "r²SCAN", "program": "our DFT code", "known_error": "On alloys and other crystals with few anions or none in our tests, it missed measured formation enthalpies by 0.05 eV per atom and volumes by 1.5% on average. Its competing phases and elements may have used any of our builds. Put on one zero, their energies agreed within 0.13 meV per atom in nine of ten, but about one magnetic run in fifty ended in another state."}, "notes": ["The values with spin–orbit coupling rest on a further run, with no atom moved. All the others leave it out. In our tests on six compounds, our DFT code and VASP differed by 0.01 eV per atom on average in the coupling's effect on the formation energy.", "The hull is built from a list of measured and predicted phases of these elements, in the same method. Most of those were relaxed by a learned potential and then loosely by DFT, which in a few left the potential's cell as it was.", "In our tests the cohesive energies of 22 transition metals missed by 0.4 eV per atom on average, and a compound carries its elements' errors in proportion.", "The states at the Fermi level are averaged over about 0.1 eV.", "The formation energy is relative to fcc Au, hcp Zn and α-Ga.", "Our list of phases has no other structure of this formula, so none was compared."], "values": {"formation_energy_eV_per_atom": -0.096, "energy_above_hull_meV_per_atom": 80, "cohesive_energy_eV_per_atom": 2.4, "band_gap_eV": 0.0, "states_at_fermi_level_per_eV_per_atom": 0.25, "unenhanced_sommerfeld_coefficient_mJ_per_K2_per_mol_of_atoms": 0.58, "density_g_per_cm3": 9.93, "volume_Å3_per_atom": 16.61, "magnetic_order": "none", "formation_energy_with_spin_orbit_eV_per_atom": -0.107, "band_gap_with_spin_orbit_eV": 0.0, "states_at_fermi_level_with_spin_orbit_per_eV_per_atom": 0.24, "dimensions_of_bonding": 3, "is_polar": false, "nearest_neighbours_Å": {"Zn–Zn": 2.55, "Au–Ga": 2.63}, "neighbours": {"Au": "3 Ga (1 at 2.63, 1 at 2.65 and 1 at 2.77 Å) and 6 Zn (2 at 2.63, 2 at 2.64 and 2 at 2.82 Å)", "Zn": "3 Zn (1 at 2.55, 1 at 2.69 and 1 at 2.86 Å), 3 Au (1 at 2.63, 1 at 2.64 and 1 at 2.82 Å) and 3 Ga (1 at 2.68, 1 at 2.75 and 1 at 3.22 Å)", "Ga": "3 Au (1 at 2.63, 1 at 2.65 and 1 at 2.77 Å) and 6 Zn (2 at 2.68, 2 at 2.75 and 2 at 3.22 Å)"}, "shortest_distances_of_other_pairs_Å": {"Au–Au": 3.36, "Ga–Ga": 3.36}, "lowest_mixture_of_other_formulas": [{"formula": "AuZn3", "space_group": "Pm-3n", "share_of_atoms": 0.667, "formation_energy_eV_per_atom": -0.18, "structure_is_from": "the Materials Project"}, {"formula": "AuGa2", "space_group": "Fm-3m", "share_of_atoms": 0.25, "formation_energy_eV_per_atom": -0.225, "structure_is_from": "the Materials Project"}, {"formula": "Ga", "share_of_atoms": 0.083}], "energy_above_that_mixture_meV_per_atom": 80}, "structure": {"cell": {"a": 3.357, "b": 8.488, "c": 4.791, "beta": 103.18}, "sites": [["Au", "2e", 0.1683, 0.25, 0.4598], ["Zn", "4f", 0.3479, 0.5204, 0.7337], ["Ga", "2e", 0.7801, 0.25, 0.9129]], "relaxed_in": "r²SCAN", "before_relaxation": {"source": "a calculated one from the Alexandria database", "space_group": "P2_1/m", "cell": {"a": 3.421, "b": 8.488, "c": 4.903, "beta": 103.72}, "sites": [["Au", "2e", 0.1894, 0.25, 0.4583], ["Zn", "4f", 0.3554, 0.5235, 0.7355], ["Ga", "2e", 0.8438, 0.25, 0.9064]]}}, "notes_on_the_results": {"notes": ["DFT reaches this structure both by itself and after a learned potential has taken the relaxation's first steps. No distortion of lower symmetry was looked for, except any that an order of spins or orbitals brings, so the crystal may be unstable against one.", "No lower state came from starting with parallel spins."]}, "run_times": {"relaxation_and_ground_state": ["The learned potential PET-MAD, first guess at the structure, which DFT may not use (8 atoms): 18 s on 4 vCPUs (AMD EPYC).", "Our DFT code, r²SCAN single point, 5 runs (8 atoms): from 12 s (72 k-points, spin-polarised) to 22 s (252 k-points, spin-polarised, light settings) on 4 vCPUs (AMD EPYC), summing to 77 s.", "Our DFT code, r²SCAN single point (8 atoms, 650 k-points): 9 s on 16 vCPUs (AMD EPYC).", "Our DFT code, r²SCAN relaxation, 3 runs (8 atoms): from 12 s (264 k-points, 7 steps) to 23 s (650 k-points, 6 steps) on 16 vCPUs, summing to 58 s.", "Our DFT code, r²SCAN relaxation (8 atoms, 96 k-points, 5 steps): 17 s on 4 vCPUs (AMD EPYC).", "Our DFT code, r²SCAN single point with band energies (8 atoms, 336 k-points, bands at 510 k-points): 18 s on 16 vCPUs (AMD EPYC).", "Our DFT code, r²SCAN single point with density of states (8 atoms, 144 k-points, 1,152-point k-mesh for the density of states): 9 s on 16 vCPUs (AMD EPYC).", "Our DFT code, r²SCAN+SOC single point with density of states (8 atoms, 144 k-points, 1,152-point k-mesh for the density of states): 32 s on 16 vCPUs (AMD EPYC).", "Together these used 41 vCPU-minutes."]}}